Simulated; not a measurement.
{"formula": "MnAu4Zn5", "space_group": "P4/mmm", "property": "magnetic moments under pressure", "method": {"name": "r²SCAN, from cells of slightly less and more volume with the shape and atoms relaxed, at 0 K", "program": "dft", "known_error": "In our tests of r²SCAN on three strongly magnetic metals, the net moment's fall with pressure was within 12% of the measured one in two of them, but three times too small in YFe₂, and in 29 crystals whose d ln m/d ln V was 1 or more, another meta-GGA found no magnetic order in half, and typically differed by a factor of two in the rest."}, "notes": ["The values leave out spin–orbit coupling.", "The remaining notes are on the crystal's structure and ground state.", "r²SCAN can give a metal moments that are too large, or that the real one lacks, and can choose the wrong order."], "caution": "Some of these results are doubtful; see the notes after them.", "structure": {"cell": {"a": 3.218, "c": 14.863}, "sites": [["Mn", "1a", 0, 0, 0], ["Au", "2g", 0, 0, 0.1923], ["Au", "2g", 0, 0, 0.3969], ["Zn", "1d", 0.5, 0.5, 0.5], ["Zn", "2h", 0.5, 0.5, 0.096], ["Zn", "2h", 0.5, 0.5, 0.2968]], "relaxed_in": "r²SCAN", "starting_structure": "a calculated one from the Alexandria database"}, "values": {"log_moment_slope_with_log_volume": 0.5, "hydrostatic_bulk_modulus_GPa": 123}, "ground_state": {"method": "r²SCAN", "program": "dft", "energy_above_hull_meV_per_atom": 36, "magnetic_order": "antiferromagnetic"}, "notes_on_the_results": {"notes": ["With 2% less and more volume (steps of 0.02 in ln V), and the shape and atoms relaxed, in the same magnetic order, the pressure changes by +2.58 and −2.32 GPa, which is a bulk modulus of 123 GPa. Each 1% of volume changes a by 0.40% and c by 0.20%.", "The integral of the spin density's size, which is 0.46 μB per atom, changes by −1.03% when squeezed and by +0.97% when stretched, so d ln m/d ln V is 0.50.", "Its elastic constants didn't settle whether the structure is mechanically stable, and these results are for it with its symmetry kept."]}, "run_times": {"this_property": ["r²SCAN relaxation in a fixed cell, 5 runs (20 atoms, 288 k-points, spin-polarised): from 17 s (1 step) to 91 s (3 steps) on 16 vCPUs, summing to 3.3 min."]}}